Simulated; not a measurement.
{"formula": "HfS3", "space_group": "Cmcm", "property": "effective masses", "method": {"name": "r²SCAN+rVV10 without spin–orbit coupling or phonons, as the bare bands' conductivity masses, averaged over each edge's carriers at 300 K", "program": "The DFT code and BoltzTraP2 26.3.1", "known_error": "In our tests against HSE06 with spin–orbit coupling, r²SCAN's mean masses were 8% off for the electrons of 12 semiconductors and 13% off for the holes of nine, which were mostly too light."}, "notes": ["The layers lie in the ac plane.", "A carrier's mass is the harmonic mean over directions.", "The distance to the next band is the least at one k-point, among the states within 0.1 eV of the edge.", "Coordinates of k are in the reciprocal axes of the conventional cell.", "The remaining notes are on the crystal's structure and ground state.", "The gap in r²SCAN+rVV10 is typically 20 to 30% too narrow, by our tests."], "caution": "The crystal's structure or ground state is in some doubt; see the notes after the results.", "structure": {"cell": {"a": 5.1, "b": 18.193, "c": 3.596}, "sites": [["Hf", "4c", 0, 0.1742, 0.25], ["S", "4c", 0, 0.7239, 0.25], ["S", "8g", 0.2042, 0.9111, 0.25]], "relaxed_in": "r²SCAN+rVV10", "starting_structure": "a calculated one from the Alexandria database"}, "values": {"electron_mass_mₑ": 0.65, "electron_masses_by_direction_mₑ": {"along c": 0.29, "along a": 1.1, "along b": 5.1}, "electron_mass_within_layers_mₑ": 0.45, "electron_density_of_states_mass_mₑ": 1.0, "effective_density_of_conduction_states_at_300_K_per_cm3": 2.7e+19, "conduction_bottom_at": "zone-boundary point k = (0, 1, 0)", "distance_to_the_next_conduction_band_eV": 0.65, "hole_mass_mₑ": 1.3, "hole_masses_by_direction_mₑ": {"along c": 0.76, "along a": 1.2, "along b": 4.4}, "hole_mass_within_layers_mₑ": 0.93, "hole_density_of_states_mass_mₑ": 1.3, "effective_density_of_valence_states_at_300_K_per_cm3": 3.8e+19, "valence_top_at": "zone-boundary point k = (0, 1, 0)", "distance_to_the_next_valence_band_eV": 0.17}, "ground_state": {"method": "r²SCAN+rVV10", "program": "dft", "energy_above_hull_meV_per_atom": 8, "magnetic_order": "none"}, "notes_on_the_results": {"notes": ["The remaining notes are on the crystal's structure and ground state.", "The crystal lies 8 meV per atom above another structure of this formula, one from the Materials Project in space group P2_1/m."]}, "run_times": {"this_property": ["r²SCAN+rVV10 single point with band energies (8 atoms, 60 k-points, bands at 68 k-points): 8 s on 4 vCPUs (AMD EPYC).", "r²SCAN+rVV10 single point with band energies, 5 runs (8 atoms, 60 k-points): from 6 s (bands at 251 k-points) to 14 s (bands at 320 k-points) on 16 vCPUs (AMD EPYC), summing to 50 s.", "BoltzTraP2, band interpolation and Boltzmann transport (8 atoms, 6 bands, 725 irreducible k-points): 36 s on 4 vCPUs (AMD EPYC).", "Together these used 16 vCPU-minutes."]}}